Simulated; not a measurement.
{"formula": "K2NpF8", "space_group": "I4/mmm", "property": "magnetic ordering temperature, exchange couplings and magnons", "method": {"name": "r²SCAN+U (U = 1 eV on Np) fit to collinear orders' energies, with a classical Monte Carlo", "program": "The DFT code and UppASD 6.0.2", "known_error": "Our tests had too few crystals with such spins to give its error."}, "notes": ["These values belong to the calculated collinear order, which may well not be the real one, and another order would have others.", "The couplings are from the energies of collinear orders, with the relaxed crystal held. 6 runs were made, in cells of up to 22 atoms. The k-meshes have 24 to 36 points.", "The remaining notes are on the crystal's structure and ground state.", "The ground state's moments on neptunium are the spins alone, without the orbital moments that spin–orbit coupling brings. The real moments on neptunium, and their order, may be quite different, or they may vanish.", "With spin–orbit coupling a gap in r²SCAN+U is usually too narrow, so it needn't be nearer the real one than the gap without.", "r²SCAN+U can choose the wrong magnetic order, or give one to a crystal that really has none."], "caution": "Some of these results are doubtful; see the notes after them.", "values": {"curie_temperature_K": null}, "structure": {"cell": {"a": 6.283, "c": 10.77}, "sites": [["K", "4d", 0, 0.5, 0.25], ["Np", "2a", 0, 0, 0], ["F", "16m", 0.1943, 0.1943, 0.1135]], "relaxed_in": "r²SCAN+U (U = 1 eV on Np)", "starting_structure": "a calculated one, made by putting other elements into a structure from the Materials Project or the Crystallography Open Database and relaxing it with the learned potential PET-OMat"}, "ground_state": {"method": "r²SCAN+U", "program": "dft", "energy_above_hull_meV_per_atom": 25, "magnetic_order": "ferromagnetic", "kind_of_order_is_decided_in_this_method": false}, "notes_on_the_results": {"notes": ["Because of the f moments of Np, none of the figures below is given as a value.", "They are fitted to E = −Σ J e·e over pairs of unit vectors, so a positive J favours parallel spins. There are 3 couplings, out to 8.9 Å, which take in those of longer bonds. They have as many terms as there are energies, so nothing tests the fit. The spins are Np 1.0 μB, by the orders' net moments. Spin–orbit coupling is left out, and the functional describes the f moments of Np badly, so what follows may be far from the truth. One of the orders lies 0.06 meV per spin below the calculated order.", "No coupling reaches 0.01 meV, so its spins are as good as free, and there are no values.", "The remaining notes are on the crystal's structure and ground state.", "The crystal lies 25 meV per atom above another structure of this formula, one built by analogy with a form of K₂ReF₈, in space group Pnma.", "The magnetic order is undecided, since the lowest states are too close to rank with confidence.", "The gap depends on the order: in r²SCAN+U and on the same k-points, another state, with opposed spins and no net moment, has a gap that is 0.09 eV wider."]}, "run_times": {"this_property": ["r²SCAN+U single point, 6 runs (22 atoms, spin-polarised): from 39 s (36 k-points) to 93 s (32 k-points) on 4 vCPUs (Intel Xeon), summing to 7.1 min."]}}